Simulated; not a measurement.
{"formula": "ZnMnP2O7", "space_group": "P2_1/c", "property": "refractive index and optical absorption", "method": {"name": "r²SCAN+U by independent particles, moved to HSE06's gap, without excitons, local fields, phonons or spin–orbit coupling", "program": "dft", "known_error": "We have no test on magnets, and in our tests on 54 other crystals with direct gaps over 1.2 eV, it missed the refractive index measured below the gap by 3% on average."}, "notes": ["In a magnet one shift for all transitions is crude, and those within an ion's own shell, which colour many such crystals, are missing.", "The onsets share the error of HSE06's gap. We have no test on such salts of divalent manganese, and in our tests on ten ionic halides without moments, to which it gave 4 to 6 eV, HSE06 was 1.1 to 2.6 eV narrower than the measured band gap.", "The remaining notes are on the crystal's structure and ground state.", "In our tests on oxides of divalent Mn or Ni, the gap in r²SCAN with a U was mostly too narrow, by up to 1.8 eV.", "r²SCAN+U can choose the wrong magnetic order, or give one to a crystal that really has none."], "structure": {"cell": {"a": 7.05, "b": 8.489, "c": 9.085, "beta": 112.68}, "sites": [["Zn", "4e", 0.1975, 0.0603, 0.3154], ["Mn", "4e", 0.2637, 0.068, 0.8946], ["P", "4e", 0.0315, 0.7199, 0.9682], ["P", "4e", 0.4356, 0.7362, 0.2549], ["O", "4e", 0.0115, 0.0887, 0.6547], ["O", "4e", 0.0445, 0.6182, 0.3985], ["O", "4e", 0.1235, 0.2248, 0.4519], ["O", "4e", 0.2494, 0.6728, 0.0983], ["O", "4e", 0.3817, 0.24, 0.296], ["O", "4e", 0.3809, 0.6047, 0.7987], ["O", "4e", 0.466, 0.61, 0.3813]], "relaxed_in": "r²SCAN+U (U = 1.7 eV on Mn)", "starting_structure": "a calculated one from the Materials Project"}, "values": {"refractive_index_at_long_wavelengths": 1.68, "electronic_permittivity": 2.83, "refractive_index_at_589_nm": 1.7, "refractive_index_at_589_nm_by_polarisation": {"nearly perpendicular to the ab plane": 1.68, "at 7° from a": 1.7, "along b": 1.71}, "birefringence_at_long_wavelengths": 0.033, "birefringence_at_589_nm": 0.035, "abbe_number": 69, "onset_of_direct_absorption_at_1_per_μm_eV": 6.3, "onset_above_band_gap_eV": 1.36, "onset_of_direct_absorption_at_10_per_μm_eV": 7.71, "direct_absorption_at_589_nm_per_μm": 0, "efficiency_of_an_ideal_solar_cell_0.5_μm_thick_by_direct_absorption_percent": 0.0}, "ground_state": {"method": "r²SCAN+U", "program": "dft", "energy_above_hull_meV_per_atom": 0, "magnetic_order": "antiferromagnetic"}, "notes_on_the_results": {"notes": ["Every transition is moved up by 1.13 eV, which makes the least direct gap 5.07 eV, as in HSE06. The band gap in HSE06 is 4.94 eV, and without phonons nothing is absorbed between the two.", "The transition across r²SCAN+U's least direct gap, at Γ, is forbidden or nearly so: its Kane energy 2|p|²/m is under 0.01 eV. The first transition at that point whose mean Kane energy is 1 eV or more lies 2.67 eV higher.", "Direct absorption that is under 1 per μm, but can still matter in a thick piece, begins at the least direct gap of 5.07 eV.", "Some polarisation reaches 1 per μm at 6.27 eV, and at 6.46 eV all of them do, a spread of 0.19 eV. The first polarisation lies at 16° from a and the last at 56° from a, 72° apart."]}, "run_times": {"this_property": ["HSE06 single point with band energies (44 atoms, 12 k-points, bands at 6 k-points, spin-polarised): 71 s on 16 vCPUs (AMD EPYC).", "r²SCAN+U single point with independent-particle optics (44 atoms, 72 k-points, 294 bands, k·p interpolation between the k-points, spin-polarised): 3.4 min on 16 vCPUs (AMD EPYC).", "r²SCAN+U single point with independent-particle optics (44 atoms, 72 k-points, 1 k-point for the optics, 90 empty bands, spin-polarised): 2.2 min on 16 vCPUs (AMD EPYC).", "Together these used 1.8 vCPU-hours."]}}